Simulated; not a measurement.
{"what": "Modifying a surface, as before an etch: O replaced by 2 F, on a rearranged form of fluorinated monoclinic HfO₂(-111), with F", "coverage": "6 exchanges in the cell, which is 4.6 per nm², or 2 for each (1×1) cell of the unreconstructed face", "series": "The coverage changes, through 1, 2, 3, 4 and 6 in the cell.", "method": "Plane-wave PAW DFT in our DFT code, with a smooth cutoff centred on 570 eV, a Γ-centred 2×2 mesh, a dipole correction, and Gaussian smearing of 0.02 eV, extrapolated to zero. Slabs and gases were relaxed in r²SCAN+rVV10. RPBE, rev-vdW-DF2 and HSE06 are single points on the r²SCAN+rVV10 structures and lattice, and of those only rev-vdW-DF2 has dispersion. The cell keeps the untreated lattice, so a modified layer can be strained. Energies have no zero-point, thermal or spin–orbit terms, and none is a barrier. Each slab's energy had a search for lower electronic states, spin-polarised ones included (a lighter one in HSE06). Each gas is the lowest of a few shapes, in each functional's own lowest spin, which needn't be the measured ground state.", "starting_surface": "Hf₃₆F₄₈O₄₈, over 131.0 Å². The slab was cut from the bulk crystal, with 3 trilayers, of which the lowest is held. Some of the top layer's O were each exchanged for two F, at places that were sought with the learned potential PET-MAD and ranked in r²SCAN+rVV10. That layer is an oxyfluoride, with about a quarter of the F below the surface. Its back has the same ending, which is held too. All that, and any count in its name, describes the surface as it was first made. A further search with nothing added, on learned potentials and then in DFT, found a rearranged form, which is the start here. Its energy against the first, in eV a cell, is -1.99 in r²SCAN+rVV10, -4.45 in RPBE and -2.62 in rev-vdW-DF2. Back bonds broken: 9 Hf–O and 16 Hf–F. New ones: 8 Hf–F and 11 Hf–O. Some F has gone into the slab, down to 2.5 Å under the first form's top cation. Atoms other than H, N, O, S and halogens that lie over 1.2 Å from the first places that they best match: 1 Hf (up to 6.4 Å; 1 lifted, by up to 2.9). Its top, from which heights count, lies 2.3 Å above the first form's. A real surface needn't have this form.", "search": "Basin hopping with short anneals, on the learned potentials PET-MAD-XS and PET-MAD-S (1.6), which have no spin, tried 12,361 structures, with the added atoms on the surface, in its bonds and beneath it. From the lowest, 200 more were tried on another learned potential. The lowest from a search that began on the surface as it was first made was a start and a candidate too. The lowest structures on like materials were also tried here, first on a learned potential. The surface's own atoms could move, but none was added or lost beyond the exchange, which fixes only the net composition. A structure didn't count if a molecule had come off, if two like added atoms had bonded, if one lay among the held atoms, or if it stood over 6 Å above the starting top. DFT calculated 19 of them and relaxed 7, with PET-MAD-S choosing the optimiser's steps. The lowest in this cell needn't be the real surface's form, nor one that it can reach.", "known_errors": "This surface's values haven't been checked against measurements. On elemental metals, r²SCAN+rVV10 overbound 14 measured adatoms by a mean 12% of their bonds (0.41 eV), and RPBE erred by 5%. Against nine measured enthalpies of reactions among main-group gases, the bare electronic energies were off by a mean 2% (0.16 eV) in r²SCAN+rVV10, 8% in RPBE, 5% in rev-vdW-DF2 and 2% in HSE06. Against four of tungsten's fluorides, which also lack spin–orbit coupling, r²SCAN+rVV10 overbound by a mean 7% (0.9 eV). Removal energies haven't been checked against measurements, and aren't etch rates. They can jump by several eV between coverages, with how well the hole heals. Of about 1,600 whose remaining atoms another calculation also reached, a fifth were over 10% lower with the rest in its lowest known form. RPBE's removal energies can be far below the others'. In one test each on Si, TiN and HfO₂, relaxing the slabs in RPBE at its own volume raised them by 1, 5 and 19% (up to 0.65 eV), which closed under a fifth of that difference. A second search, twice as hard and from another seed, ended over 0.05 eV a cell above or below the first in 3 of 78 plain overlayers, and in 33 of 76 rebuilt layers. Those 33 differed by a median 3% of the mean reaction energy (0.04 eV), and four by over 10%. On the same structures and one k-point, VASP differed from our DFT code by a mean 0.7% in both 173 reaction energies (0.01 eV) and 100 removal energies (0.03 eV). Lower structures can still have been missed. A rebuilt layer's shift of levels depends on the structure that its search ended in, which all the methods share. In 76 such layers a second search moved it by a mean 22% (0.24 eV) in r²SCAN+rVV10, and by up to 2 eV, with a change of sign. It moved 78 plain overlayers' shifts by a mean 4%, and seven of those by 0.05 to 0.5 eV.", "lowest_structure_in_r²SCAN+rVV10": "Back bonds broken in the cell, besides those of the atoms that were exchanged: 4 (3 of them to the starting surface's bridging OH, NHₓ or F). Added atoms that lie beneath a neighbour: 4. Atoms other than H, N, O, S and halogens that lie over 1.2 Å from the starting places that they best match: 3 Hf (up to 3.3 Å; 2 lifted by over 1.5 Å, and at most 2.8). New bonds among the surface's own atoms: 1 Hf–F.", "reaction_energies_eV (negative is downhill)": [{"reaction": "O(surface) + 2 HF(g) → 2 F(surface) + H₂O(g)", "mean_from_the_starting_surface": {"r²SCAN+rVV10": -1.36, "RPBE": -1.09, "rev-vdW-DF2": -1.17, "HSE06": -1.21}, "methods_on_its_sign": "they agree", "mean_from_4_to_6_in_the_cell": {"r²SCAN+rVV10": -1.33, "RPBE": -1.2, "rev-vdW-DF2": -1.18, "HSE06": -1.2}}, {"reaction": "O(surface) + F₂(g) → 2 F(surface) + 1/2 O₂(g)", "mean_from_the_starting_surface": {"r²SCAN+rVV10": -4.5, "RPBE": -4.13, "rev-vdW-DF2": -4.17, "HSE06": -4.41}, "methods_on_its_sign": "they agree"}], "taking_off_an_atom": {"about": "The energy to take one atom of the surface into the gas, alone or with ligands from within 5 Å. PET-MAD-S ranked up to 12 unlike atoms that have enough within that reach, mostly with only their own and the nearest others, and DFT relaxed what the easiest of those left behind. That had no further search, so each value is an upper bound on its reaction's energy in this cell. A lone atom was taken from a modified site. Bonds and moves are net changes, since a like atom can drop into the hole. Only these products were tried.", "from_this_surface": [{"leaves_as": "HfF₄(g)", "its_unpaired_electrons_in_r²SCAN+rVV10": 0, "energy_eV": {"r²SCAN+rVV10": 3.03, "RPBE": 0.99, "rev-vdW-DF2": 2.34, "HSE06": 2.1}, "methods_on_the_sign": "they agree", "bonds_cut": {"Hf–F": 4}, "its_ligands": "It had 4 of its 4 ligands already.", "atoms_tried": 3, "largest_move_of_the_rest_Å": 0.86}]}, "the_modified_layer": {"about": "All in r²SCAN+rVV10, as means over each group. For the surface's own atoms, two numbers are the values before and after the modification. Bonds are judged by distance. A back bond joins two of the starting surface's atoms, other than H and terminal groups, and counts as broken once it's 25% longer or another atom has gone into it. ICOHP (more negative for a stronger covalent bond, and not a bond energy) and the bond order ICOBI come from our DFT code's own, still provisional projection, and compare only between bonds of the same elements. Bader's charges are left out where their basins are in doubt. Löwdin's depend on the projection, and show only trends. The starting surface already has atoms like the added ones, so which count as added, here and in the structure, goes only by matching their places, and differs from the net change. That also counts any contact that has only slipped across our limit for a bond, with hardly a move.", "added_atoms": [{"atoms": "5 F, bonded to 2 Hf", "height_over_those_Å": 0.64, "Bader_charge_e": -0.74, "Löwdin_charge_e": -0.43, "F–Hf": {"length_Å": 2.107, "range_Å": [2.0, 2.17], "ICOHP_eV": -4.13, "ICOBI": 0.42}}, {"atoms": "3 F, bonded to 2 Hf, with at least one of those over 0.6 Å above it", "height_over_those_Å": 0.13, "Bader_charge_e": -0.76, "Löwdin_charge_e": -0.44, "F–Hf": {"length_Å": 2.11, "range_Å": [2.06, 2.17], "ICOHP_eV": -4.14, "ICOBI": 0.42}}, {"atoms": "3 F, bonded to 1 Hf", "height_over_those_Å": 1.15, "Bader_charge_e": -0.67, "Löwdin_charge_e": -0.39, "F–Hf": {"length_Å": 1.871, "ICOHP_eV": -7.73, "ICOBI": 0.93}}, {"atoms": "1 F, bonded to 3 Hf, with at least one of those over 0.6 Å above it", "height_over_those_Å": 0.14, "Bader_charge_e": -0.78, "Löwdin_charge_e": -0.45, "F–Hf": {"length_Å": 2.25, "range_Å": [2.14, 2.33], "ICOHP_eV": -2.81, "ICOBI": 0.27}}], "net_change_in_the_count_of_F_atoms, by_their_bonds_to_atoms_other_than_H": {"F with 1": -1, "F with 2": 13}, "lowest_and_highest_added_atom_over_the_starting_top_Å": [-5.75, 0.08], "mean_distance_to_the_nearest_like_added_atom_Å": {"F": 2.68}, "the_surface's_atoms": [{"atoms": "6 Hf, bonded to 1 F of the added atoms", "rise_Å": 0.0, "Bader_charge_e": [2.76, 2.79], "change_of_Löwdin_charge_e": 0.06, "back_bonds_an_atom": {"before": 6.8, "kept": 6.0, "lost_in_the_exchange": 0.8, "new": {"F": 0.2}}, "kept_back_bonds": {"to": "F, O", "length_Å": [2.139, 2.13], "ICOHP_eV": [-4.3, -4.4], "ICOBI": [0.489, 0.506]}}, {"atoms": "3 Hf, bonded to 2 F of the added atoms", "rise_Å": 0.04, "Bader_charge_e": [2.79, 2.85], "change_of_Löwdin_charge_e": 0.08, "back_bonds_an_atom": {"before": 7.3, "kept": 5.7, "lost_in_the_exchange": 1.7}, "kept_back_bonds": {"to": "F, O", "length_Å": [2.176, 2.169], "ICOHP_eV": [-3.82, -3.88], "ICOBI": [0.425, 0.437]}}, {"atoms": "1 Hf, bonded to 3 F of the added atoms", "rise_Å": -0.03, "Bader_charge_e": [2.79, 2.89], "change_of_Löwdin_charge_e": 0.1, "back_bonds_an_atom": {"before": 6.0, "kept": 4.0, "lost_in_the_exchange": 2.0}, "kept_back_bonds": {"to": "F, O", "length_Å": [2.172, 2.119], "ICOHP_eV": [-3.75, -4.31], "ICOBI": [0.405, 0.48]}}, {"atoms": "1 lifted Hf, bonded to 3 F of the added atoms", "rise_Å": 2.1, "Bader_charge_e": [2.81, 2.91], "change_of_Löwdin_charge_e": 0.19, "back_bonds_an_atom": {"before": 7.0, "kept": 2.0, "broken": 1.0, "lost_in_the_exchange": 4.0}, "kept_back_bonds": {"to": "F", "length_Å": [2.138, 2.095], "ICOHP_eV": [-3.84, -4.18], "ICOBI": [0.39, 0.414]}}, {"atoms": "1 lifted Hf, bonded to 4 F of the added atoms", "rise_Å": 2.83, "Bader_charge_e": [2.77, 2.87], "change_of_Löwdin_charge_e": 0.21, "back_bonds_an_atom": {"before": 6.0, "kept": 0.0, "broken": 3.0, "lost_in_the_exchange": 3.0}}], "broken_back_bonds_in_the_cell": 4}, "levels_eV": {"about": "The edges are the highest filled and lowest empty levels on the mesh, from the vacuum over the top face. The whole slab's are often states of its untreated back, so the upper half's take only levels with a third or more of their weight above about the starting slab's middle, and can jump by 1 eV or more as a level crosses that share. They are a thin slab's, which may be surface states, and aren't the bulk's ionisation energy or electron affinity.", "edges": {"r²SCAN+rVV10": {"before": {"whole_slab": [-9.97, -5.12], "upper_half": [-9.97, -4.01]}, "after": {"whole_slab": [-9.81, -4.71], "upper_half": [-9.81, -4.13]}}, "HSE06": {"before": {"whole_slab": [-10.9, -4.87], "upper_half": [-10.9, -3.67]}, "after": {"whole_slab": [-10.74, -4.43], "upper_half": [-10.74, -3.78]}}}, "rise_of_the_vacuum_level_over_the_held_atoms'_potential": {"r²SCAN+rVV10": -0.31, "RPBE": -0.3, "rev-vdW-DF2": -0.3, "HSE06": -0.33}}, "other_structures": {"others_that_r²SCAN+rVV10_relaxed_to_within_0.01_to_0.2_eV_a_cell": 0}, "structure": {"about": "Relaxed in r²SCAN+rVV10, in Cartesian Å, and without its 51 deepest atoms.", "cell": [[11.87, 0.0, 0.0], [-4.945, 11.033, 0.0], [0.0, 0.0, 30.0]], "added": ["F 6.76 1.36 15.18", "F 4.02 2.35 14.87", "F 6.19 4.08 14.26", "F 3.67 5.44 14.26", "F 7.06 1.54 12.41", "F -2.59 10.58 12.01", "F 3.77 5.41 11.40", "F 3.83 9.27 11.28", "F 3.27 1.73 11.24", "F 5.62 1.28 10.44", "F 3.24 7.19 9.59", "F 6.03 6.18 9.35"], "others": ["F 7.52 9.17 15.02", "F 4.67 9.05 14.84", "F 6.30 6.63 14.32", "Hf 5.62 2.12 13.91", "Hf 6.18 8.62 13.82", "F -1.38 3.73 13.12", "Hf 5.08 5.42 13.03", "F 4.68 0.56 12.92", "F 5.77 10.26 12.62", "F 4.96 7.42 12.53", "F 7.77 8.50 12.35", "F 5.02 3.45 12.33", "F 1.30 5.04 12.31", "F 6.81 5.78 11.85", "F 8.23 3.61 11.83", "F 0.97 9.82 11.79", "F 2.09 7.47 11.70", "F 0.40 2.55 11.65", "Hf -1.45 3.54 11.26", "F -2.26 5.52 11.26", "O 9.63 1.61 11.04", "Hf -0.71 10.84 11.00", "F -1.51 8.89 10.81", "Hf 5.18 10.71 10.63", "Hf 1.83 5.64 10.61", "Hf -3.58 9.35 10.54", "Hf 7.61 2.06 10.49", "F 6.27 8.86 10.45", "O 0.25 0.15 10.41", "F -0.11 4.85 10.28", "Hf 2.05 9.01 10.26", "Hf 7.89 5.44 10.18", "Hf 1.57 1.75 10.18", "F 6.50 3.81 10.05", "O 7.99 0.05 9.89", "O 2.23 3.73 9.79", "O 8.45 7.38 9.77", "F 0.80 7.41 9.76", "O -2.28 11.00 9.59", "O 8.94 3.65 9.58", "O 0.41 10.01 9.39", "F -0.35 2.53 9.33", "O 5.14 10.29 8.64", "F 4.43 2.79 8.59", "F -1.22 6.46 8.57", "O 7.24 1.94 8.30", "O -3.96 9.35 8.29", "O 1.64 5.62 8.20", "O 2.45 9.15 8.12", "O 1.71 1.84 8.06", "O 8.03 5.51 8.01", "Hf 2.72 3.82 7.79", "Hf 8.35 0.10 7.79", "Hf -2.90 7.49 7.78", "O 4.04 5.35 7.58", "O -1.58 9.03 7.57", "O 9.63 1.68 7.53", "Hf 8.53 3.50 7.51", "Hf -2.67 10.85 7.50", "Hf 2.92 7.15 7.47", "Hf 0.37 9.64 7.37", "O 4.88 7.75 7.34", "Hf 5.98 5.96 7.29", "O 4.22 0.41 7.28", "O -1.38 4.08 7.27", "Hf -0.31 2.29 7.23", "Hf 6.13 9.34 7.12", "Hf 5.51 1.94 7.06", "Hf -0.10 5.64 7.05", "O 6.46 3.93 6.80", "O 0.87 7.63 6.80", "O 0.21 0.27 6.79", "O 7.25 7.55 6.53", "O 6.61 0.17 6.52", "O 0.99 3.85 6.48"]}, "run_times": ["r²SCAN+rVV10 relaxation of the starting surface in our DFT code, with other functionals' single points, 2 runs (132 atoms): 1,160 to 6,216 s each on 16 vCPUs (AMD EPYC, Intel Xeon).", "r²SCAN+rVV10 relaxations of a gas in our DFT code, with other functionals' single points, 5 runs (2 to 5 atoms): 143 to 1,851 s each on 8 vCPUs (AMD EPYC).", "r²SCAN+rVV10 relaxations with the treatment undone, in our DFT code (132 atoms): 776 s on 16 vCPUs (Intel Xeon).", "HSE06 single points in our DFT code, from r²SCAN+rVV10's states, 2 runs (132 to 133 atoms): 4,507 to 7,059 s each on 32 vCPUs (AMD EPYC 9755, Intel Xeon).", "basin hopping on the learned potentials PET-MAD-XS and PET-MAD-S (1.6), 2 runs (138 atoms): 3,691 to 5,059 s each on 16 vCPUs (AMD EPYC).", "random changes to structures, with no calculation: 9 s on 4 vCPUs (AMD EPYC).", "relaxations with a learned potential, and not DFT, 2 runs (138 atoms): 1 to 17 s each on one shared H100.", "r²SCAN+rVV10 relaxations of a coverage's candidates in our DFT code, with other functionals' single points (138 atoms): 3,573 s on 16 vCPUs (AMD EPYC).", "r²SCAN+rVV10 relaxations of the surfaces that products leave behind, in our DFT code, with other functionals' single points (133 atoms): 4,028 s on 16 vCPUs (Intel Xeon)."]}